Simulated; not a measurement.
{"formula": "RhPt6Ga", "space_group": "Fmmm", "property": "orbital make-up of the electronic states", "method": {"name": "r²SCAN, with Löwdin's projections of the states", "program": "our DFT code", "known_error": "In our tests on 61 crystals, our DFT code and VASP agreed within 0.05 eV on a centre and 1 point on a share nine times in ten, but another choice of orbitals often changes a share by 10 to 60% of itself, and typically moves a centre by 0.1 eV, or by 0.3 for an early metal's d and 0.7 for a metal's p."}, "notes": ["Our DFT code projects the states on free atoms' orbitals, made orthogonal by Löwdin's method, and our own script averages over energy, so counts and shares are approximate.", "A shell's centre is the mean energy of the middle 80% of its filled states, over all its element's atoms, and its marks are the means around their 10% and 90% points. Its count includes its share of the bonds, so a formally empty shell has one too.", "Energies are from the Fermi level, and states are counted down to −12 eV, or −17 for Ga 4s and Ga 4p. A shell may have gaps between its marks, so its centre is a mean and needn't be a level. Weight in a distant band can pull a mark far out, and the centre too.", "Densities of states are of both spins, and are converged to about 5%, except beside narrow peaks and in dips. Those at the Fermi level are averaged over about 0.1 eV, so beside a steep edge they take in its tail.", "The rest of the states lies in shells that aren't named, such as most elements' outer s, or in no orbital, as between the atoms. Most metals' empty p shells aren't projected on, so their neighbours' counts and shares take in part of that weight.", "These states are calculated without spin–orbit coupling, which would split Pt 5d."], "caution": "The crystal's structure or ground state is in some doubt; see the notes after the results.", "structure": {"cell": {"a": 5.489, "b": 7.788, "c": 11.194}, "sites": [["Rh", "4a", 0, 0, 0], ["Pt", "8i", 0, 0, 0.2474], ["Pt", "16j", 0.25, 0.25, 0.1219], ["Ga", "4b", 0, 0, 0.5]], "relaxed_in": "r²SCAN", "starting_structure": "a calculated one from the Alexandria database"}, "values": {"filled_shells": {"Rh 4d": {"electrons_per_atom": 8.2, "centre_eV": -2.69, "lower_mark_eV": -5.7, "upper_mark_eV": -0.5}, "Pt 5d": {"electrons_per_atom": 8.9, "centre_eV": -3.48, "lower_mark_eV": -6.1, "upper_mark_eV": -0.8}, "Ga 4s": {"electrons_per_atom": 1.2, "centre_eV": -7.72, "lower_mark_eV": -9.7, "upper_mark_eV": -2.3}, "Ga 4p": {"electrons_per_atom": 2.2, "centre_eV": -4.74, "lower_mark_eV": -7.5, "upper_mark_eV": -1.5}}, "states_at_the_fermi_level_per_eV_per_atom": 1.13, "mean_states_per_eV_per_atom_in_ranges_from_the_fermi_level": {"−1.5 to 0 eV": 1.15, "−0.3 to 0 eV": 1.12, "0 to 0.3 eV": 1.02, "0 to 1.5 eV": 0.52}, "shares_at_the_fermi_level_percent": {"Pt 5d": 71, "Rh 4d": 22, "Ga 4p": 1, "Ga 4s": 1, "the rest": 4}, "states_at_the_fermi_level_per_eV_per_atom_of_its_element": {"Rh 4d": 1.98, "Pt 5d": 1.08, "Ga 4s": 0.09, "Ga 4p": 0.12}}, "ground_state": {"method": "r²SCAN", "program": "our DFT code", "energy_above_hull_meV_per_atom": 45, "magnetic_order": "ferromagnetic", "kind_of_order_is_decided_in_this_method": false}, "notes_on_the_results": {"notes": ["Within 1.5 eV of the Fermi level the density of states, per eV and atom and averaged over about 0.1 eV, is highest (1.29) at −1.40 eV. Within 1.5 eV of the Fermi level it is lowest (0.32) at +1.45 eV.", "The remaining notes are on the crystal's structure and ground state.", "The magnetic order is undecided, since the lowest states are too close to rank with confidence. DFT often gives a metal weak moments that the real one lacks, so this one's may not be real.", "The moments vanish in a run with spin–orbit coupling, so the magnetic order that is given may exist only without it."]}, "run_times": {"this_property": ["Our DFT code, r²SCAN single point with density of states, 2 runs (8 atoms, 16×16×16 k-mesh for the density of states, spin-polarised): 63 s (9×9×9 k-mesh) and 2.4 min (13×13×13 k-mesh) on 16 vCPUs (AMD EPYC)."]}}